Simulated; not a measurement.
{"formula": "K2MnCr2S6", "space_group": "C2/m", "property": "electric field gradients and quadrupole couplings", "method": {"name": "r²SCAN", "program": "dft", "known_error": "In our tests on 74 crystals, none a known magnet or with a U, 83 quadrupole couplings lay typically 10% from the measured ones, but small ones can be far off, and in four salts with nearly degenerate d orbitals Fe's Mössbauer splittings were mostly 1.6 to 3 times too large."}, "notes": ["The gradients are for atoms at rest. Vzz is the tensor's principal value of largest size. A coupling is the size of eQVzz/h, for the isotope's tabulated quadrupole moment Q (Stone, IAEA, INDC(NDS)-0833, 2021). A site's number counts its element's sites in the structure's order.", "The gradients are those of the magnetic state, whose order, uneven filling of the orbitals or slight distortion can give a site a gradient or an asymmetry that the structure's symmetry forbids. Where it makes a site's atoms differ, the largest is given. An NQR line leaves out the hyperfine field of that order, which would split it.", "The remaining notes are on the crystal's structure and ground state.", "r²SCAN can choose the wrong magnetic order, or give one to a crystal that really has none."], "caution": "The crystal's structure or ground state is in some doubt; see the notes after the results.", "structure": {"cell": {"a": 6.114, "b": 10.579, "c": 7.625, "beta": 105.77}, "sites": [["K", "4g", 0, 0.1681, 0], ["Mn", "2c", 0, 0, 0.5], ["Cr", "4h", 0, 0.3327, 0.5], ["S", "4i", 0.27, 0, 0.3255], ["S", "8j", 0.2239, 0.1632, 0.6745]], "relaxed_in": "r²SCAN", "starting_structure": "a calculated one from the Alexandria database"}, "values": {"sites": {"K": {"Vzz_1e21_V_per_m2": -3.07, "asymmetry": 0.06, "isotope": "39K", "quadrupole_coupling_size_MHz": 4.47, "highest_NQR_line_MHz": 2.24}, "Mn": {"Vzz_1e21_V_per_m2": 0.95, "asymmetry": 0.39, "Vzz_axis": "at 55° to its shortest bond (to S)", "isotope": "55Mn", "quadrupole_coupling_size_MHz": 7.6, "highest_NQR_line_MHz": 2.22}, "Cr": {"Vzz_1e21_V_per_m2": 0.95, "asymmetry": 0.18, "isotope": "53Cr", "quadrupole_coupling_size_MHz": 3.45, "highest_NQR_line_MHz": 1.73}, "S1": {"Vzz_1e21_V_per_m2": 5.08, "asymmetry": 0.51, "isotope": "33S", "quadrupole_coupling_size_MHz": 8.52, "highest_NQR_line_MHz": 4.44}, "S2": {"Vzz_1e21_V_per_m2": 4.65, "asymmetry": 0.55, "isotope": "33S", "quadrupole_coupling_size_MHz": 7.8, "highest_NQR_line_MHz": 4.09}}}, "ground_state": {"method": "r²SCAN", "program": "dft", "energy_above_hull_meV_per_atom": 3, "magnetic_order": "ferromagnetic", "kind_of_order_is_decided_in_this_method": false}, "notes_on_the_results": {"notes": ["By Löwdin's projections, Mn's d orbitals hold 5.34 electrons, and dxy + dx²−y² − (dxz + dyz)/2 − dz² is +0.01, with z along the axis of Vzz. These counts move charge from anions to cations, so they compare only between sites with like neighbours, and to about 0.03 electron. A positive imbalance makes Vzz more positive, but uneven p orbitals, which aren't counted, often outweigh it.", "The remaining notes are on the crystal's structure and ground state.", "The magnetic order is undecided, since the lowest states are too close to rank with confidence.", "The gap depends on the order: in r²SCAN and on the same k-points, another state, with opposed spins and no net moment, has a gap that is 0.08 eV wider.", "Without a U, the gap in r²SCAN of a compound with moments on an open d shell can be several times too narrow."]}, "run_times": {"this_property": ["r²SCAN single point with electric field gradients (11 atoms, 192 k-points, spin-polarised): 17 s on 16 vCPUs (AMD EPYC).", "r²SCAN single point (11 atoms, 192 k-points, spin-polarised): 22 s on 16 vCPUs (AMD EPYC).", "Together these used 10 vCPU-minutes."]}}